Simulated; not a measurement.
{"formula": "Rb2Hg3S4", "space_group": "Ibam", "property": "point defect", "of": {"defect": "N on S's site"}, "method": {"name": "r²SCAN+rVV10 supercell at one k-point, searched from several starting structures in PBEsol, corrected for its size, and set against HSE06's band edges", "program": "VASP 6.6.1, with our DFT code for the band edges and the permittivity, and pydefect 0.10.1 for the correction", "known_error": "Twenty-four acceptors' levels were 0.26 eV from measured ones on average, and mostly too deep; formation energies were 0.5 eV off for Schottky and Frenkel pairs, nearly all in halides, and a like calculation of neutral oxygen vacancies was 0.8 eV off."}, "notes": ["Charges from +3 to −1 were calculated, in a supercell of 54 atoms whose images lie 11.3 Å apart. There, at one mean-value k-point, away from Γ, VASP relaxed 18 defect structures with PBEsol, and then, with r²SCAN+rVV10, the best at each charge that the defect held. A relaxation stops, often at its first step in the second functional, once it is predicted to gain under 4 meV more in the first or 8 meV in the second, and that gain is counted. One that runs out of steps may have up to 50 meV left. The size correction (after Kumagai and Oba) uses a static permittivity of 9 to 28 by axis.", "The remaining notes are on the crystal's structure and ground state.", "The gap in r²SCAN+rVV10 is typically 20 to 30% too narrow, by our tests."], "caution": "Some of these results are doubtful; see the notes after them.", "structure": {"cell": {"a": 6.2, "b": 11.28, "c": 14.029}, "sites": [["Rb", "8j", 0.2379, 0.3797, 0], ["Hg", "4a", 0, 0, 0.25], ["Hg", "8g", 0, 0.3435, 0.25], ["S", "16k", 0.2256, 0.1316, 0.1354]], "relaxed_in": "r²SCAN+rVV10", "starting_structure": "a calculated one from the Open Quantum Materials Database"}, "values": {"stable_charges": null, "transition_levels": null, "formation_energy_with_fermi_level_at_valence_band_top_eV": null, "formation_energy_with_fermi_level_in_mid_gap_eV": null}, "ground_state": {"method": "r²SCAN+rVV10", "program": "our DFT code", "energy_above_hull_meV_per_atom": 0, "magnetic_order": "none"}, "notes_on_the_results": {"notes": ["The band edges are HSE06's, by our DFT code, 2.7 eV apart. Aligned by the mean electrostatic potential, HSE06's valence-band top lies 0.39 eV below r²SCAN+rVV10's, and its conduction-band bottom 0.23 eV above r²SCAN+rVV10's, whose gap is 2.11 eV with the supercell's settings. These values leave out spin–orbit coupling, which hardly changes the ground state's gap. Unless it is said below, a deep level stays put while those edges move, so its depth changes by that edge's shift.", "The defect's levels aren't settled, since at a charge of +3 the whole cell rearranged. Started from the same rearrangement, the perfect supercell gains nothing that matters in PBEsol, so the rearrangement is the defect's own, and reaches too far for this cell.", "The study goes on without counting those runs of the defect, so none of the numbers below is settled. As the Fermi level rises through the gap, the defect's charge goes from +2 to 0, then −1. (+2/0) lies 1.01 eV above the valence-band top and 1.71 eV below the conduction-band bottom. It takes more than one electron at once (negative U), and there the charge +1 lies 0.65 eV higher. (0/−1) lies 1.50 eV above the valence-band top and 1.23 eV below the conduction-band bottom. A missing state could only deepen the acceptor level.", "At a charge of −1, it has 3 Hg at 2.07 to 2.36 Å, where S had 2 Hg at 2.36 to 2.60 Å, and lies 0.3 Å off the site. At a charge of 0, with one unpaired electron and 63% of the atoms' spin on one N, it has 1 S at 1.54 Å, where S had 2 Hg at 2.36 to 2.60 Å (of which 2 Hg are now 4.14 to 4.23 Å away), and lies 2.5 Å off the site. At a charge of +2, with one unpaired electron and 63% of the atoms' spin on one N, it has 1 S at 1.54 Å, where S had 2 Hg at 2.36 to 2.60 Å (of which 2 Hg are now 4.97 to 5.14 Å away), and lies 2.5 Å off the site, and one Hg atom has moved 1.2 Å away from the defect's site.", "Formation energy, not settled: 3.95 eV with the Fermi level in mid-gap (1.92 eV at the valence-band top and 2.72 eV at the conduction-band bottom), under the conditions of growth that favour the defect most, with chemical potentials, counted from the elements at 0 K, of −1.03 eV for N and −0.68 eV for S, in equilibrium with elemental Hg, N₂ gas at 1000 K and 1 bar and solid Rb₂HgS₂ from our own calculations.", "At a charge of −1 the defect can capture a hole from the valence-band top, which frees 1.50 eV. Its luminescence isn't settled, since its levels aren't, so these numbers are only for information. The atoms then rearrange, by 20.2 amu^½ Å in mass-weighted distance, and give 0.90 eV to phonons, so the emission peaks at 0.60 eV. Of that relaxation, 0.23 eV is the correction for the cell's size, mostly for the ions' polarisation beyond it. The motion and its forces are only those within the cell. An atom moves by 1.5 Å or more, so that distance is too long if a like site lies nearer. By the forces that set off that motion, the phonons' mean energy is 13 meV, and so the Huang–Rhys factor is 72. That makes the band 0.25 eV wide at half its height in the cold, and 0.51 eV at 300 K. The two states' parabolas cross 0.10 eV up, which is the classical barrier to capture without light. Any error in HSE06's gap passes into these energies.", "At a charge of +3 at least one starting structure didn't settle, or rearranged the whole cell, and is left out.", "These further numbers aren't settled. Another state at a charge of +3 isn't counted, since the whole cell rearranged. If it is counted, then by r²SCAN+rVV10's own states, at +3, +2, +1, 0 and −1, the uncounted state at a charge of +3 misses being stable by 0.04 eV.", "At a charge of 0 and +2 it has moved so far that it is really an interstitial beside a vacancy. Only the nearest neighbours are listed, so longer bonds may be left out."]}, "run_times": {"this_property": ["Our DFT code, r²SCAN single point, 2 runs (18 atoms): 13 s (24 k-points) and 29 s (80 k-points) on 4 vCPUs (Intel Xeon).", "Our DFT code, r²SCAN single point with band energies, 2 runs (18 atoms, 24 k-points): 11 s (bands at 33 k-points) and 16 s (bands at 59 k-points) on 16 vCPUs (Intel Xeon).", "Our DFT code, r²SCAN single point with band energies (18 atoms, 45 k-points, bands at 4 k-points): 19 s on 4 vCPUs (Intel Xeon).", "Our DFT code, HSE06 single point with band energies (18 atoms, 24 k-points, bands at 2 k-points): 3.3 min on 16 vCPUs (Intel Xeon).", "Our DFT code, r²SCAN DFPT Γ-point phonons, permittivity and Born charges with their ground state (18 atoms, 45 k-points, further k-points of its own for the field's response): 2.4 min on 16 vCPUs (Intel Xeon).", "pydefect, finite-size charge corrections, 21 runs: 2 to 3 s each on 4 vCPUs (AMD EPYC), summing to 50 s.", "Its runs, timed or not, include those on the perfect crystal, and any on an element, but not those behind its hull of competing phases."]}}